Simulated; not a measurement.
{"series": "Knocking atoms off bare Si(100), with buckled dimers (p(2×2)), then modified (added H: 4 in the cell, or 3.4 per nm²), along the normal", "what_changes": "the kicked atoms", "about": "These values are gathered from the members' own records, and the series may have further members that aren't given here. A pair of members is compared in the methods that have both. The methods disagree on it if two put it in opposite orders, each by more than any stated margin, and it's otherwise too close to tell if one is within that margin. Signs are counted likewise. A percentage is null where the mean size is within the margin. Agreement between methods doesn't show that they're right.", "quantities": [{"quantity": "the least kick that takes it off, in eV", "methods_and_checks": ["Molecular dynamics in r²SCAN in VASP, on few k-points, with each threshold found to within 3%. Where surfaces are compared, each has one site, chosen for its few bonds to the host, and beside a foreign atom if any is. It needn't be the easiest site. A group's atoms all get the same velocity, and the threshold for a recoil of just one of them could be quite different. A sample was searched again in other functionals. Three thresholds in r²SCAN were checked against electron-beam damage. A threshold's largest part is the energy to free an atom, which was checked by 24 elements' cohesive energies, without zero-point or spin–orbit terms. In r²SCAN those are a mean of 0.36 eV (6%) off, and the differences between elements 0.51 eV (25%), of which 94% have the right sign. The three thresholds meet the marks that were set beforehand, but those differences miss theirs, of 20%, so a comparison between elemental solids is rough."], "members": [{"member": "H from atom 72, with 1 bond to Si", "r²SCAN": 3.6}, {"member": "SiH from atom 65, with 3 bonds to Si", "note": "After a weaker kick it comes back while moving fast sideways, and might then bounce off.", "r²SCAN": 9.47}]}, {"quantity": "the frozen removal energy, in eV", "methods_and_checks": ["In VASP, on few k-points. The energy to take the kicked atoms far away with every atom frozen, theirs and the slab's, as single points on the r²SCAN structure. The slab and the free atoms are each neutral, and each the lowest that a few starting spins led to. The other methods start from r²SCAN's electronic states, and only rVV10 has long-range dispersion. Nothing relaxes, so it's more than a desorption energy. It can't be measured."], "members": [{"member": "H from atom 72, with 1 bond to Si", "r²SCAN": 3.5, "r²SCAN+rVV10": 3.51, "PBEsol": 3.49, "RPBE": 3.34, "HSE06": 3.49}, {"member": "SiH from atom 65, with 3 bonds to Si", "r²SCAN": 6.95, "r²SCAN+rVV10": 7.1, "PBEsol": 6.98, "RPBE": 6.24, "HSE06": 7.05}], "agreement": {"margin": 0.1, "all methods": {"on_each_member's_sign": {"agree": 2, "disagree": 0}, "on_each_pair's_order": {"agree": 1, "disagree": 0}}, "r²SCAN+rVV10 against r²SCAN": {"on_each_member's_sign": {"agree": 2, "disagree": 0}, "on_each_pair's_order": {"agree": 1, "disagree": 0}, "mean_difference": 0.08, "mean_absolute_difference_as_percent_of_the_mean_size": 1.5, "mean_absolute_difference_in_changes_between_members_as_percent_of_their_mean_size": 4.1}, "PBEsol against r²SCAN": {"on_each_member's_sign": {"agree": 2, "disagree": 0}, "on_each_pair's_order": {"agree": 1, "disagree": 0}, "mean_difference": 0.01, "mean_absolute_difference_as_percent_of_the_mean_size": 0.4, "mean_absolute_difference_in_changes_between_members_as_percent_of_their_mean_size": 1.2}, "RPBE against r²SCAN": {"on_each_member's_sign": {"agree": 2, "disagree": 0}, "on_each_pair's_order": {"agree": 1, "disagree": 0}, "mean_difference": -0.435, "mean_absolute_difference_as_percent_of_the_mean_size": 8.3, "mean_absolute_difference_in_changes_between_members_as_percent_of_their_mean_size": 15.9}, "HSE06 against r²SCAN": {"on_each_member's_sign": {"agree": 2, "disagree": 0}, "on_each_pair's_order": {"agree": 1, "disagree": 0}, "mean_difference": 0.045, "mean_absolute_difference_as_percent_of_the_mean_size": 1.1, "mean_absolute_difference_in_changes_between_members_as_percent_of_their_mean_size": 3.2}}}]}